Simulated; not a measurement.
{"formula": "Sc8N5", "space_group": "R-3m", "property": "optical response and colour of a metal", "method": {"name": "r²SCAN", "program": "dft", "known_error": "In our tests on 21 metals, its reflectance near 633 nm missed the measured one by 4 percentage points in the median, but by 19 to 28 in copper, TiN and AuAl₂, and in an earlier test by 38 in VN."}, "notes": ["The spectrum is that of independent particles, without local fields or spin–orbit coupling. The free electrons' damping isn't calculated, but taken as 0.1 eV. The transitions between bands are smeared by 0.1 eV, and their lifetimes, which would smooth peaks and dips, are left out.", "A reflectance is a flat surface's at normal incidence, and the colour is that of its mirror reflection in daylight. They and ε are means over polarisations. The film is free-standing and has that mean ε, and the sunlight is AM1.5G. The sphere is far smaller than the wavelength, and a value for a range is a mean over photon energy. The dip is the lowest clear local minimum from 390 to 750 nm, and its place is only rough.", "The lowest plasmon is taken as the first energy at which ε₁ rises through zero with an ε₂ under 2, or under 5 if that zero is sharp. The strongest peak of energy loss can lie far higher. Over 8 eV ε₁ often grazes zero, so the plasmon can be many eV wide, and another zero could have counted. Its energy hasn't been tested against measurement."], "structure": {"cell": {"a": 3.213, "c": 63.502}, "sites": [["Sc", "6c", 0, 0, 0.0593], ["Sc", "6c", 0, 0, 0.1895], ["Sc", "6c", 0, 0, 0.3137], ["Sc", "6c", 0, 0, 0.4388], ["N", "3a", 0, 0, 0], ["N", "6c", 0, 0, 0.1247], ["N", "6c", 0, 0, 0.3751]], "relaxed_in": "r²SCAN", "starting_structure": "a calculated one, made by putting other elements into a structure from the Materials Project or the Crystallography Open Database and relaxing it with the learned potential PET-OMat"}, "values": {"unscreened_plasma_energy_of_free_electrons_eV": 3.04, "least_unscreened_plasma_energy_over_polarisations_eV": 1.14, "polarisation_of_plasmon_and_onset": "across c", "lowest_plasmon_eV": 12.68, "interband_onset_eV": null, "reflectance_percent": {"450 nm": 25, "550 nm": 31, "633 nm": 38, "650 nm": 41}, "permittivity_at_633_nm": {"ε1": -0.24, "ε2": 6.3}, "dip_in_reflectance": {"wavelength_nm": 410, "reflectance_percent": 20}, "interband_ε2": {"0.5 eV": 15, "0.75 eV": 20, "1 eV": 21, "1.25 eV": 19, "1.5 eV": 15, "2 eV": 6.2, "3 eV": 3.7, "5 eV": 6.2}, "plasmonic_quality_−ε1/ε2_at_633_nm": 0.04, "colour_CIELAB": {"L*": 63, "a*": 7, "b*": 11, "C*": 12}, "sunlight_absorbed_by_an_opaque_piece_percent": 55, "daylight_through_a_10_nm_film_percent": 57, "width_of_hyperbolic_range_eV": 0.08, "absorption_of_a_small_sphere_in_water_um2_per_um3": {"400 to 700 nm": 26, "700 to 1350 nm": 9.8}, "mean_interband_ε2_from_800_to_2500_nm": 19}, "ground_state": {"method": "r²SCAN", "program": "dft", "energy_above_hull_meV_per_atom": 28, "magnetic_order": "none"}, "notes_on_the_results": {"notes": ["The free electrons' plasma energy is 3.04 eV (3.6 across c and 1.1 along c). The plasmon is given for light polarised across c, where the crystal conducts best. That polarisation's ε₁ first rises through zero at 2.29 eV, but with an ε₂ of 3.9 that is too damped to count as a plasmon. With such a loss a zero counts only if its width is under a fifth of its energy, and this one's width is 1.16 eV. The lowest zero that is sharp, or has little loss, is the plasmon at 12.68 eV.", "Up to 8 eV, the mean ε₂ of the transitions between bands has local peaks of 20 at 0.9 eV and 7.0 at 5.5 eV. For light polarised across c, the ε₂ of the transitions between bands is already over 1 at 0.3 eV, the lowest energy that is looked at, so no onset is given. A clear window, in which it stays under 1 just above the plasmon, is looked for only where the plasmon lies under 5 eV.", "At 633 nm, by axis, ε is −1.7 + 5.4i across c and 2.8 + 8.2i along c. Depending on the polarisation, it reflects 41% across c and 34% along c, a contrast of 7 points.", "Between 0.5 and 5 eV, a small sphere of it in water absorbs with its most prominent peak at 2.16 eV, where its cross-section for each volume is 30 μm² per μm³ and ε is −0.80 + 4.6i for the polarisation that absorbs most. The sphere's plasmon needs ε₁ near −3.5 and a small ε₂.", "From 0.42 eV to 0.50 eV the crystal is hyperbolic: ε₁ is negative for one polarisation and positive for another, and in both larger in size than ε₂. The loss matters least at 0.45 eV, where ε is −39 + 29i across c and 13 + 9.8i along c. Its lower end is set by the positive ε₁, and just beyond it ε is 9.7 + 9.9i along c. Its upper end is set by the negative ε₁, and just beyond it ε is −26 + 28i across c."]}, "run_times": {"this_property": ["r²SCAN single point with independent-particle optics (13 atoms, 400 k-points, 99 empty bands): 14 min on 4 vCPUs (AMD EPYC)."]}}